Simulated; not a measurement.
{"material": "amorphous SiO₂/largely crystalline HfO₂ with an oxide layer of 50% Ca and 50% Ga", "family": "dipole layers between amorphous silica and largely crystalline hafnia", "design": {"dopant": "Ca", "codopant": "Ga", "share": 50}, "added_cations_1e14_per_cm2": {"Ca": 3.63, "Ga": 3.63}, "method": "Learned potentials made this structure. NEP89 quenched the two films, and PET-MAD relaxed them, and then, with every mass set to 25 u, melted the middle of the stack at 5000 K, held it at 3200 K for 4.5 ps, cooled it to 1400 K in 9 ps and then to 100 K, and relaxed it. r²SCAN at 500 eV (PAW, Γ point, dipole correction) then relaxed it for up to 12 steps, towards 0.12 eV/Å. Atoms tagged 0 stayed where the potentials put them, and those tagged 2 moved as one body. The undoped stacks' and crystalline oxides' values were calculated beforehand in the DFT code, with the same PAW files. A threshold shift is the vacuum step of a blank, which is the same stack with a layer of HfO₂, less this stack's.", "check_against_measurements": "This method missed its check: for six elements, differences between mean shifts were 0.32 V off, where 0.25 was allowed and predicting no change gives 0.44. That supports a large change's direction, and not its size. The other quantities are unchecked. No measured shift was compared for Ca. No measured shift was compared for Ga.", "limits": "There is no silicon channel, gate metal or fixed charge, and the layer was put at the interface by hand. The potentials have no explicit long-range electrostatics. PET-MAD's energies favour large dipoles more than r²SCAN's do, so it probably exaggerates differences between layers. The slab's free faces can set its gap. The melt's height is fixed by an assumed volume for each oxide, which the added thickness mostly repeats.", "note": "This is one small glass. Its step scatters from glass to glass by 0.6 to 1.2 V, depending on the layer, so only the mean of many is a prediction. A state's shares are as the DFT code divides it among the atoms, and another division would give other shares.", "zero_of_the_shifts": "The blank only adds HfO₂ to HfO₂, which should shift nothing, yet its vacuum step lies 0.26 ± 0.05 V from that of the stack with no layer, for an unknown cause. So the zero of these shifts is unsure by about that much, and those from the blank were mostly more negative than the measured ones.", "threshold_shift_of_all_cells_V": {"mean": -0.454, "standard_error": 0.081, "cells": 127, "mean_from_the_stack_with_no_layer": -0.193}, "r2SCAN": {"vacuum_step_hafnia_less_silica_eV": -1.38, "slab_gap_eV": 3.786, "highest_filled_state_shares": {"O": 0.94, "Si": 0.0, "Hf": 0.01, "Ca": 0.0, "Ga": 0.04}, "lowest_empty_state_shares": {"O": 0.39, "Si": 0.0, "Hf": 0.61, "Ca": 0.0, "Ga": 0.0}, "threshold_shift_V": -0.315, "largest_force_left_eV_per_angstrom": 0.117, "dopants": {"Ca": {"effective_coordination_number": 5.03, "oxygen_bond_angstrom": 2.381, "share_of_its_oxygens_on_Si": 0.47, "share_of_its_oxygens_on_Hf": 0.42}, "Ga": {"effective_coordination_number": 3.83, "oxygen_bond_angstrom": 1.845, "share_of_its_oxygens_on_Si": 0.23, "share_of_its_oxygens_on_Hf": 0.54}}, "Si_O_Si_bridges": 45, "oxygens_on_one_Si": 6, "O_O_bonds": 0}, "structure_from_the_learned_potentials": {"cell_angstrom": [10.5, 10.5, 29.0], "elements": "O O O O O Si Si O O O O O O O Si O O Si O O O Si Si Si Si O O Si O O O Si O Si O O O O O O O Si O O O Si O Si O O Si Si O O Si O Si O O Si Si O O O Si O Si O O Si O Si O O O O Hf Hf O Hf Hf O O O O O O O O Hf O O Hf Hf O Hf O Hf Hf O O O Hf O Hf Hf O Hf O Hf O O O O Hf O Hf Hf O Hf O Hf O Hf O O O O O O O O O O O O O O O Hf Hf Hf O O O O Ca O Ca O Ga Ca O O Ga Ca Ga O Ga O O O", "tags": "000100001100000111100001011101001111100100100110101111101101001110011110211212212211111222212122211111211222112122121222111211122212112221212112111111111111111111", "positions_angstrom": [[8.595, 2.858, 5.407], [7.49, 2.323, 7.717], [4.572, 2.184, 8.002], [5.123, 6.954, 11.738], [8.938, 7.068, 8.658], [7.246, 3.088, 6.308], [4.482, 1.883, 6.412], [7.182, 4.684, 6.591], [7.565, 3.066, 11.772], [3.383, 0.651, 9.878], [0.291, 10.341, 8.072], [3.583, 8.041, 5.955], [9.866, 8.601, 6.365], [5.073, 6.066, 6.519], [10.054, 2.414, 6.009], [10.117, 2.565, 14.048], [8.65, 10.195, 12.713], [4.16, 2.029, 9.589], [3.106, 3.066, 10.288], [5.875, 2.416, 5.728], [7.478, 7.368, 6.557], [3.532, 6.531, 6.559], [8.811, 2.454, 8.639], [5.844, 8.378, 11.296], [6.568, 6.095, 7.094], [8.751, 3.79, 9.489], [2.382, 8.811, 10.798], [0.032, 2.678, 12.522], [2.935, 6.519, 8.08], [3.875, 5.376, 9.809], [10.207, 0.818, 5.671], [3.209, 9.513, 6.543], [5.559, 4.457, 11.793], [10.032, 10.249, 11.912], [0.67, 9.499, 12.758], [1.594, 3.097, 12.365], [8.932, 1.133, 9.52], [2.65, 5.409, 5.746], [6.499, 6.269, 8.715], [5.554, 2.21, 10.37], [4.184, 0.282, 6.167], [2.167, 3.931, 6.286], [1.383, 5.017, 10.264], [8.343, 9.506, 8.184], [10.048, 2.59, 7.619], [7.722, 6.737, 9.711], [3.33, 9.524, 13.213], [9.527, 10.202, 9.081], [8.04, 5.696, 10.914], [0.786, 3.398, 5.583], [4.502, 5.531, 11.266], [2.148, 8.799, 12.479], [9.932, 9.502, 10.465], [4.904, 9.109, 10.228], [2.266, 4.026, 11.283], [2.064, 4.099, 7.921], [3.403, 9.55, 9.754], [1.76, 7.34, 13.153], [1.741, 9.798, 5.947], [8.508, 4.143, 11.037], [8.673, 8.107, 7.389], [3.147, 9.31, 8.145], [9.873, 4.005, 11.85], [6.23, 9.102, 12.71], [7.615, 9.407, 13.682], [3.262, 2.797, 5.882], [2.335, 5.307, 8.992], [7.228, 8.046, 10.526], [5.374, 2.03, 13.042], [5.946, 2.831, 11.838], [10.389, 1.306, 11.7], [0.245, 10.005, 6.481], [3.91, 2.736, 23.526], [5.082, 2.686, 19.91], [7.683, 3.246, 16.637], [1.469, 2.735, 23.587], [8.62, 0.849, 19.515], [2.618, 4.484, 23.161], [9.118, 7.984, 21.572], [0.552, 9.74, 17.872], [0.03, 6.234, 22.062], [9.159, 9.739, 23.523], [5.006, 6.229, 19.937], [2.44, 6.167, 19.703], [2.566, 2.77, 19.727], [4.662, 9.7, 19.536], [4.396, 7.293, 17.722], [9.158, 2.739, 23.525], [6.717, 2.736, 23.58], [2.617, 0.984, 23.16], [6.398, 0.987, 21.761], [0.375, 2.793, 16.453], [7.864, 4.486, 23.154], [3.602, 4.483, 19.393], [1.468, 9.733, 23.585], [0.031, 2.736, 22.056], [9.121, 0.993, 21.569], [1.021, 2.578, 18.267], [3.712, 1.15, 19.416], [7.298, 0.774, 17.786], [1.988, 4.483, 18.008], [9.939, 7.887, 17.912], [2.617, 7.983, 23.162], [4.831, 1.272, 17.751], [1.019, 6.376, 18.153], [5.28, 6.237, 22.052], [6.394, 4.487, 21.763], [7.865, 7.985, 23.154], [0.034, 9.816, 16.016], [6.331, 2.674, 18.016], [3.87, 0.987, 21.575], [1.944, 8.411, 18.656], [6.718, 6.237, 23.578], [3.911, 9.739, 23.532], [8.645, 8.019, 19.444], [3.869, 7.99, 21.575], [3.594, 7.801, 19.524], [7.867, 0.987, 23.152], [1.146, 0.985, 21.771], [0.033, 9.734, 22.056], [10.247, 6.236, 19.964], [9.001, 4.536, 19.529], [10.105, 9.703, 19.867], [5.28, 2.736, 22.053], [4.243, 6.762, 14.726], [2.118, 4.567, 14.734], [7.666, 6.072, 19.349], [1.144, 4.487, 21.775], [1.47, 6.234, 23.593], [3.913, 6.237, 23.529], [7.544, 9.716, 19.829], [6.718, 9.737, 23.58], [7.753, 2.835, 19.447], [9.954, 1.018, 18.06], [9.115, 4.492, 21.57], [3.866, 4.49, 21.572], [9.159, 6.236, 23.534], [2.043, 0.739, 18.289], [1.146, 7.981, 21.773], [5.883, 9.817, 17.76], [5.279, 9.737, 22.057], [6.138, 6.269, 18.002], [10.318, 2.909, 19.892], [6.396, 7.987, 21.763], [9.739, 5.34, 15.038], [7.154, 10.374, 14.868], [9.116, 1.218, 15.818], [4.614, 9.401, 16.236], [6.44, 6.541, 14.185], [6.997, 8.154, 17.974], [2.728, 6.017, 13.974], [4.893, 0.206, 14.175], [8.172, 7.964, 14.106], [3.165, 5.132, 12.18], [8.566, 4.83, 16.31], [10.423, 7.814, 14.877], [0.494, 3.954, 15.064], [5.153, 4.408, 17.961], [3.575, 7.831, 16.091], [9.82, 5.0, 17.768], [1.82, 7.2, 16.337], [7.045, 5.896, 16.267]]}, "structure_after_r2SCAN": {"cell_angstrom": [10.5, 10.5, 29.0], "elements": "O O O O O Si Si O O O O O O O Si O O Si O O O Si Si Si Si O O Si O O O Si O Si O O O O O O O Si O O O Si O Si O O Si Si O O Si O Si O O Si Si O O O Si O Si O O Si O Si O O O O Hf Hf O Hf Hf O O O O O O O O Hf O O Hf Hf O Hf O Hf Hf O O O Hf O Hf Hf O Hf O Hf O O O O Hf O Hf Hf O Hf O Hf O Hf O O O O O O O O O O O O O O O Hf Hf Hf O O O O Ca O Ca O Ga Ca O O Ga Ca Ga O Ga O O O", "tags": "000100001100000111100001011101001111100100100110101111101101001110011110211212212211111222212122211111211222112122121222111211122212112221212112111111111111111111", "positions_angstrom": [[8.595, 2.858, 5.407], [7.49, 2.323, 7.717], [4.572, 2.184, 8.002], [5.112, 6.949, 11.739], [8.938, 7.068, 8.658], [7.246, 3.088, 6.308], [4.482, 1.883, 6.412], [7.182, 4.684, 6.591], [7.604, 3.076, 11.78], [3.41, 0.64, 9.896], [0.291, 10.341, 8.072], [3.583, 8.041, 5.955], [9.866, 8.601, 6.365], [5.073, 6.066, 6.519], [10.054, 2.414, 6.009], [10.064, 2.536, 13.946], [8.598, 10.226, 12.717], [4.202, 2.006, 9.589], [3.167, 3.068, 10.264], [5.875, 2.416, 5.728], [7.478, 7.368, 6.557], [3.532, 6.531, 6.559], [8.811, 2.454, 8.639], [5.813, 8.37, 11.253], [6.568, 6.095, 7.094], [8.721, 3.802, 9.468], [2.326, 8.817, 10.759], [0.055, 2.627, 12.446], [2.935, 6.519, 8.08], [3.873, 5.393, 9.797], [10.207, 0.818, 5.671], [3.209, 9.513, 6.543], [5.613, 4.474, 11.706], [9.977, 10.214, 11.904], [0.587, 9.416, 12.744], [1.627, 3.006, 12.31], [8.937, 1.136, 9.519], [2.65, 5.409, 5.746], [6.499, 6.269, 8.715], [5.596, 2.168, 10.379], [4.184, 0.282, 6.167], [2.167, 3.931, 6.286], [1.406, 4.989, 10.271], [8.343, 9.506, 8.184], [10.048, 2.59, 7.619], [7.725, 6.734, 9.711], [3.241, 9.487, 13.186], [9.527, 10.202, 9.081], [8.083, 5.707, 10.918], [0.786, 3.398, 5.583], [4.504, 5.52, 11.249], [2.08, 8.751, 12.429], [9.87, 9.464, 10.459], [4.869, 9.048, 10.165], [2.3, 3.983, 11.269], [2.064, 4.099, 7.921], [3.377, 9.542, 9.743], [1.71, 7.266, 13.027], [1.741, 9.798, 5.947], [8.537, 4.149, 11.023], [8.673, 8.107, 7.389], [3.147, 9.31, 8.145], [9.934, 3.97, 11.767], [6.145, 9.188, 12.62], [7.504, 9.426, 13.626], [3.262, 2.797, 5.882], [2.335, 5.307, 8.992], [7.214, 8.036, 10.523], [5.387, 2.127, 13.064], [5.983, 2.851, 11.82], [10.41, 1.243, 11.65], [0.245, 10.005, 6.481], [3.718, 2.776, 23.361], [4.911, 2.723, 19.74], [7.519, 3.266, 16.463], [1.277, 2.775, 23.422], [8.45, 0.901, 19.347], [2.426, 4.525, 22.996], [8.926, 8.024, 21.407], [0.4, 9.774, 17.715], [-0.162, 6.274, 21.897], [8.967, 9.78, 23.358], [4.834, 6.271, 19.775], [2.275, 6.218, 19.543], [2.405, 2.803, 19.565], [4.51, 9.741, 19.395], [4.242, 7.331, 17.573], [8.966, 2.779, 23.36], [6.525, 2.777, 23.414], [2.425, 1.024, 22.995], [6.206, 1.027, 21.596], [0.198, 2.836, 16.344], [7.672, 4.526, 22.989], [3.43, 4.526, 19.226], [1.276, 9.773, 23.42], [-0.161, 2.776, 21.891], [8.929, 1.033, 21.404], [0.856, 2.598, 18.141], [3.558, 1.184, 19.248], [7.148, 0.83, 17.629], [1.817, 4.519, 17.871], [9.784, 7.922, 17.746], [2.425, 8.023, 22.997], [4.674, 1.301, 17.584], [0.863, 6.416, 18.013], [5.087, 6.277, 21.887], [6.202, 4.527, 21.598], [7.673, 8.026, 22.989], [-0.106, 9.843, 15.861], [6.156, 2.717, 17.833], [3.678, 1.027, 21.41], [1.794, 8.451, 18.486], [6.526, 6.277, 23.413], [3.719, 9.779, 23.367], [8.483, 8.053, 19.273], [3.677, 8.031, 21.41], [3.439, 7.848, 19.362], [7.675, 1.027, 22.987], [0.954, 1.026, 21.606], [-0.159, 9.774, 21.891], [10.078, 6.279, 19.8], [8.818, 4.574, 19.372], [9.93, 9.735, 19.702], [5.088, 2.776, 21.888], [4.161, 6.753, 14.653], [2.018, 4.518, 14.643], [7.492, 6.107, 19.204], [0.952, 4.527, 21.61], [1.278, 6.274, 23.428], [3.721, 6.277, 23.364], [7.377, 9.76, 19.638], [6.526, 9.777, 23.415], [7.576, 2.897, 19.267], [9.799, 1.044, 17.905], [8.923, 4.532, 21.405], [3.674, 4.53, 21.407], [8.967, 6.276, 23.369], [1.886, 0.765, 18.14], [0.954, 8.021, 21.608], [5.763, 9.86, 17.617], [5.087, 9.777, 21.892], [5.979, 6.305, 17.849], [10.132, 2.935, 19.74], [6.203, 8.028, 21.598], [9.603, 5.342, 14.877], [7.015, 10.373, 14.816], [8.954, 1.249, 15.684], [4.471, 9.442, 16.105], [6.34, 6.489, 14.06], [6.849, 8.18, 17.807], [2.652, 5.987, 13.94], [4.765, 0.264, 14.097], [8.034, 7.964, 14.005], [3.204, 5.066, 12.18], [8.429, 4.839, 16.158], [10.293, 7.825, 14.739], [0.367, 3.972, 14.95], [4.992, 4.452, 17.802], [3.447, 7.88, 15.948], [9.649, 5.044, 17.618], [1.695, 7.214, 16.175], [6.92, 5.914, 16.142]]}, "run_times": ["melt and quench of 2 cells with the learned potential PET-MAD, 64 runs (162 atoms): 1,924 to 5,153 s each on 4 vCPUs (AMD EPYC, Intel Xeon).", "r²SCAN relaxation, 127 runs (162 atoms): 104 to 951 s each on 16 vCPUs (AMD EPYC, Intel Xeon).", "HSE06 single point, 4 runs (162 atoms): 453 to 1,264 s each on 16 vCPUs (AMD EPYC, Intel Xeon)."]}